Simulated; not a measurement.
{"formula": "K2CeMnO4", "space_group": "P2/m", "property": "electric field gradients and quadrupole couplings", "method": {"name": "r²SCAN+U (U = 1 eV on Ce and 1.7 eV on Mn)", "program": "dft", "known_error": "In our tests on 74 crystals, none a known magnet or with a U, 83 quadrupole couplings lay typically 10% from the measured ones, but small ones can be far off, and in four salts with nearly degenerate d orbitals Fe's Mössbauer splittings were mostly 1.6 to 3 times too large."}, "notes": ["The gradients are for atoms at rest. Vzz is the tensor's principal value of largest size. A coupling is the size of eQVzz/h, for the isotope's tabulated quadrupole moment Q (Stone, IAEA, INDC(NDS)-0833, 2021). A site's number counts its element's sites in the structure's order.", "Spin–orbit coupling is left out, which can move the gradients at and beside Ce. In our tests it moved some heavy elements' by next to nothing, and Bi's in Bi₂Se₃ by over half.", "The gradients are those of the magnetic state, whose order, uneven filling of the orbitals or slight distortion can give a site a gradient or an asymmetry that the structure's symmetry forbids. Where it makes a site's atoms differ, the largest is given. An NQR line leaves out the hyperfine field of that order, which would split it.", "The remaining notes are on the crystal's structure and ground state.", "In our tests on oxides of divalent Mn or Ni, the gap in r²SCAN with a U was mostly too narrow, by up to 1.8 eV.", "r²SCAN+U can choose the wrong magnetic order, or give one to a crystal that really has none."], "values": {"sites": {"K1": {"Vzz_1e21_V_per_m2": -4.33, "asymmetry": 0.11, "isotope": "39K", "quadrupole_coupling_size_MHz": 6.31, "highest_NQR_line_MHz": 3.16}, "K2": {"Vzz_1e21_V_per_m2": -4.45, "asymmetry": 0.26, "isotope": "39K", "quadrupole_coupling_size_MHz": 6.49, "highest_NQR_line_MHz": 3.28}, "Ce": {"Vzz_1e21_V_per_m2": null}, "Mn": {"Vzz_1e21_V_per_m2": 3.03, "asymmetry": 0.42, "Vzz_axis": "at 74° to its shortest bond (to O)", "isotope": "55Mn", "quadrupole_coupling_size_MHz": 24.2, "highest_NQR_line_MHz": 7.02}, "O1": {"Vzz_1e21_V_per_m2": 1.29, "asymmetry": 0.74, "isotope": "17O", "quadrupole_coupling_size_MHz": 0.801, "highest_NQR_line_MHz": 0.221}, "O2": {"Vzz_1e21_V_per_m2": -2.18, "asymmetry": 0.61, "isotope": "17O", "quadrupole_coupling_size_MHz": 1.35, "highest_NQR_line_MHz": 0.381}}}, "structure": {"cell": {"a": 5.725, "b": 3.518, "c": 6.457, "beta": 107.45}, "sites": [["K", "1a", 0, 0, 0], ["K", "1e", 0.5, 0.5, 0], ["Ce", "1f", 0, 0.5, 0.5], ["Mn", "1g", 0.5, 0, 0.5], ["O", "2m", 0.2295, 0, 0.6899], ["O", "2n", 0.2634, 0.5, 0.3134]], "relaxed_in": "r²SCAN+U (U = 1 eV on Ce and 1.7 eV on Mn)", "starting_structure": "a calculated one from the Alexandria database"}, "ground_state": {"method": "r²SCAN+U", "program": "dft", "energy_above_hull_meV_per_atom": 50, "magnetic_order": "antiferromagnetic"}, "notes_on_the_results": {"notes": ["In 10²¹ V/m², Vzz comes out as +20.8 (asymmetry 0.28) at Ce. That isn't given as a value, since the f shell may be partly filled, and this calculation can't be relied on for which of its orbitals are filled.", "By Löwdin's projections, Mn's d orbitals hold 5.22 electrons, and dxy + dx²−y² − (dxz + dyz)/2 − dz² is +0.03, with z along the axis of Vzz. These counts move charge from anions to cations, so they compare only between sites with like neighbours, and to about 0.03 electron. A positive imbalance makes Vzz more positive, but uneven p orbitals, which aren't counted, often outweigh it."]}, "run_times": {"this_property": ["r²SCAN+U single point with electric field gradients (16 atoms, 144 k-points, spin-polarised): 19 s on 16 vCPUs (Intel Xeon).", "r²SCAN+U single point (16 atoms, 144 k-points, spin-polarised): 31 s on 16 vCPUs (Intel Xeon).", "Together these used 13 vCPU-minutes."]}}